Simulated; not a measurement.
{"formula": "CaW2O6", "space_group": "C2/m", "property": "lattice thermal conductivity", "of": {"temperature_K": 300}, "method": {"name": "the phonons' Boltzmann equation with three-phonon, four-phonon and isotope scattering but none by spins, and wave-like tunnelling between branches, on forces from r²SCAN+U", "program": "The DFT code, phono3py 4.13 and FourPhonon 1.3, with our own scripts for the force constants", "known_error": "In our test of r²SCAN near 300 K on 44 crystals that are bonded in three dimensions, it lay typically 13% above single crystals' measured values and 50% above polycrystals', and one in ten was off by a factor of 2. None of those was a metal or a magnet, or held hydrogen."}, "notes": ["The crystal is taken as perfectly ordered, and any mixing of its elements on one kind of site, as in a solid solution, would usually lower the conductivity, and greatly if their masses differ widely.", "The conductivity is a mean over directions, for the perfect lattice as it is at 0 K, whether or not that survives to this temperature.", "The force constants were fitted to the forces in 78 randomly displaced supercells, with Born charges found by perturbation theory with PBEsol+U, on the crystal as relaxed in that, with a U of 6.2 eV on W.", "The forces are those of the ferromagnetic state that was calculated, at 0 K. Heat that the spins carry is left out, and so is their scattering of phonons. That scattering would lower the lattice's part, above all where the spins are disordered. In our test at 300 K, MnF₂, MnO and MnTe, and NiO and Fe₂O₃ with a U, came out at 0.7 to 1.4 times their measured conductivities, but Cr₂O₃ at 3.4 times.", "The strongest bonds set the cubic forces' share, which says little of a loosely held atom.", "The carriers' medians are weighted by the heat that each mode carries, and that of the free path needn't be the product of the other two. These medians follow whichever modes still carry the heat, so more scattering can raise them.", "The carriers' speed along a direction is only its part that way, and the figures that name no direction are of the mean.", "Branches are counted from the lowest at each wavevector.", "The phonons' mesh has 1,210 wavevectors, and a listed mode's share of the heat is that of all its equivalent wavevectors together. The modes nearest Γ also stand for the longer waves that the mesh misses, so their shares, and those of the lowest frequencies, depend on the mesh.", "Tunnelling between branches is in the conductivity, and is left out of the shares of the heat and of the medians.", "The grains' walls are taken to scatter every phonon. The values by axis within one grain have the bulk crystal's tunnelling.", "The heat capacity and the diffusivity too are the vibrations' alone.", "Wavevectors q are in the reciprocal axes of the conventional cell.", "The values leave out spin–orbit coupling.", "The remaining notes are on the crystal's structure and ground state.", "The gap in r²SCAN+U may be too narrow, but a U on Mo or W can also open a gap in a crystal that is really a metal.", "The magnetic orders were compared without spin–orbit coupling, which is strong on W, and can change which is lowest.", "r²SCAN+U can choose the wrong magnetic order, or give one to a crystal that really has none.", "A U can give moments to a compound with one d electron that really has none, as it does the metal SrVO₃, and VO₂, whose ions really pair.", "With a U, an order of the d orbitals can distort a crystal far more than it really does."], "caution": "The crystal's structure or ground state is in some doubt; see the notes after the results.", "values": {"conductivity_W_per_m_K": 6.1, "conductivity_by_axis_W_per_m_K": {"a": 7.0, "b": 7.5, "c": 3.6}, "isotopically_pure_conductivity_W_per_m_K": 6.1, "conductivity_in_100_nm_grains_W_per_m_K": 4.4, "conductivity_by_axis_within_one_100_nm_grain_W_per_m_K": {"a": 5.0, "b": 5.5, "c": 2.6}, "frequency_below_which_heat_is_carried_in_100_nm_grains_cm-1": {"50%": 79, "90%": 265}, "percent_of_heat_by_the_lowest_three_branches_in_100_nm_grains": 57, "lattice_thermal_diffusivity_mm2_per_s": 2.6, "isochoric_heat_capacity_MJ_per_m3_K": 2.36, "heat_carriers": {"median_free_path_nm": 25, "median_speed_km_per_s": 2.4, "median_lifetime_ps": 10, "percent_of_heat_capacity_that_carries_half_the_heat": 2.0}, "heat_carriers_along_the_best_direction": {"median_speed_km_per_s": 2.1, "median_lifetime_ps": 9.6, "percent_of_heat_capacity_that_carries_half_the_heat": 1.2}, "heat_carriers_along_the_worst_direction": {"median_speed_km_per_s": 1.5, "median_lifetime_ps": 14, "percent_of_heat_capacity_that_carries_half_the_heat": 0.78}, "frequency_below_which_heat_is_carried_cm-1": {"50%": 62, "90%": 225}, "percent_of_heat_by_frequency_cm-1": {"0 to 50": 36, "50 to 100": 32, "100 to 150": 12, "150 to 200": 8, "200 to 250": 4, "250 to 300": 3, "300 to 350": 1, "over 350": 4}, "percent_of_heat_by_branch": {"1": 21, "2": 20, "3": 27, "4": 13, "5": 2, "6": 2, "7 to 27": 16}, "modes_that_carry_the_most_heat": [{"branch": 3, "at": "q = (0, 1/5, 0)", "equivalent_wavevectors": 2, "frequency_cm-1": 41, "speed_km_per_s": 5.7, "lifetime_ps": 52, "percent_of_heat": 3.4}, {"branch": 3, "at": "q = (1/11, 0, 0)", "equivalent_wavevectors": 2, "frequency_cm-1": 34, "speed_km_per_s": 5.7, "lifetime_ps": 55, "percent_of_heat": 2.9}, {"branch": 3, "at": "q = (1/11, 1/5, 0)", "equivalent_wavevectors": 4, "frequency_cm-1": 54, "speed_km_per_s": 5.7, "lifetime_ps": 22, "percent_of_heat": 2.2}, {"branch": 3, "at": "q = (0, 1/5, 1/11)", "equivalent_wavevectors": 4, "frequency_cm-1": 45, "speed_km_per_s": 5.1, "lifetime_ps": 18, "percent_of_heat": 1.6}, {"branch": 3, "at": "q = (1/11, 1/5, −1/11)", "equivalent_wavevectors": 4, "frequency_cm-1": 55, "speed_km_per_s": 5.1, "lifetime_ps": 20, "percent_of_heat": 1.5}, {"branch": 3, "at": "q = (0, 0, 1/11)", "equivalent_wavevectors": 2, "frequency_cm-1": 23, "speed_km_per_s": 3.7, "lifetime_ps": 63, "percent_of_heat": 1.4}, {"branch": 2, "at": "q = (0, 1/5, 1/11)", "equivalent_wavevectors": 4, "frequency_cm-1": 26, "speed_km_per_s": 3.1, "lifetime_ps": 34, "percent_of_heat": 1.1}, {"branch": 2, "at": "q = (1/11, 0, 0)", "equivalent_wavevectors": 2, "frequency_cm-1": 18, "speed_km_per_s": 3.1, "lifetime_ps": 69, "percent_of_heat": 1.1}], "heat_capacity_weighted_anharmonic_linewidth_percent_of_frequency": 1.9, "cubic_forces_at_classical_thermal_displacements_percent_of_harmonic": 15, "four_phonon_percent_of_heat_carrying_phonons_scattering": 5, "tunnelling_percent_of_conductivity": 4}, "structure": {"cell": {"a": 5.1, "b": 9.525, "c": 4.907, "beta": 91.25}, "sites": [["Ca", "2a", 0, 0, 0], ["W", "4h", 0, 0.3407, 0.5], ["O", "4i", 0.3701, 0, 0.7177], ["O", "8j", 0.1894, 0.182, 0.2867]], "relaxed_in": "r²SCAN+U (U = 3 eV on W)", "starting_structure": "a calculated one from the Alexandria database"}, "ground_state": {"method": "r²SCAN+U", "program": "dft", "energy_above_hull_meV_per_atom": 84, "magnetic_order": "ferromagnetic", "kind_of_order_is_decided_in_this_method": false}, "notes_on_the_results": {"notes": ["The conductivity would be 5% higher without four-phonon scattering, and unchanged in the relaxation-time approximation.", "Our own correction for the longest sound waves, which phono3py's mesh samples poorly, gives 10% of the conductivity.", "Tunnelling isn't calculated again for the mean values without four-phonon scattering, with one isotope of each element and in grains, but is held at 0.26 W/(m K).", "By the fitted force constants, the lowest optical mode at Γ is 88 cm⁻¹, moving the atoms mostly along c, with 98% of its kinetic energy on W; and the lowest mode of the waves that double the cell, at q = (1/2, 1/2, 1/2), is 47 cm⁻¹, with 72% of its kinetic energy on W, 17% on Ca and 11% on O.", "A separate calculation of its harmonic spectrum, by frozen waves, found no imaginary mode at its own wavevectors.", "The remaining notes are on the crystal's structure and ground state.", "The crystal's relaxation began in space group P-31m with 9 atoms in the primitive cell, and didn't keep that symmetry.", "The magnetic order is undecided, since an order that lay near or below parallel spins in rougher runs has no final run on this structure.", "A U works against bonds between atoms of Mo or W, and favours moments in their place: in our tests with r²SCAN, it removed the pairs of MoO₂'s measured structure, and took the real La₂Mo₂O₇ from 9 to 67 meV per atom above the hull. Here such atoms have moments and lie near enough to bond, so those moments, the structure and any gap may be false, and the crystal may seem more stable than it is."]}, "run_times": {"this_property": ["Drawing of randomly displaced supercells: 2 s on 4 vCPUs (Intel Xeon).", "r²SCAN+U single point, 82 runs (spin-polarised): from 30 s (54 atoms, 12 k-points) to 3.0 min (90 atoms, 18 k-points) on 16 vCPUs (AMD EPYC), summing to 87 min.", "PBEsol+U single point, 5 runs (spin-polarised): from 8 s (18 atoms, 24 k-points, light settings) to 20 s (9 atoms, 320 k-points) on 4 vCPUs (AMD EPYC), summing to 63 s.", "PBEsol+U single point (18 atoms, 180 k-points, spin-polarised): 16 s on 16 vCPUs (AMD EPYC).", "PBEsol+U search for the lowest filling of the orbitals, 2 runs (18 atoms, 12 k-points, spin-polarised, light settings): 7 to 54 s each on 4 vCPUs (AMD EPYC).", "PBEsol+U relaxation (18 atoms, 48 k-points, spin-polarised, 8 steps): 17 s on 16 vCPUs (AMD EPYC).", "PBEsol+U single point with band energies (9 atoms, 320 k-points, bands at 148 k-points, spin-polarised): 12 s on 16 vCPUs (AMD EPYC).", "PBEsol+U single point with band energies, 2 runs (9 atoms, 320 k-points, spin-polarised): 17 s (bands at 15 k-points) and 25 s (bands at 47 k-points) on 4 vCPUs (AMD EPYC).", "PBEsol+U DFPT permittivity and Born charges with their ground state (9 atoms, 128 k-points, spin-polarised): 69 s on 16 vCPUs (AMD EPYC).", "phono3py and FourPhonon, phonon Boltzmann transport with three-phonon scattering and randomly sampled four-phonon processes, after a fit of force constants to given forces (9 atoms, 1,210 three-phonon q-points): 6.7 min on 16 vCPUs (AMD EPYC).", "Together these used 26 vCPU-hours."]}}